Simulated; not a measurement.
{"formula": "HfNi12Ga3", "space_group": "P4/mmm", "property": "relaxed structure and formation energy", "method": {"name": "r²SCAN", "program": "dft", "known_error": "On magnetic metals in our tests, it missed measured formation enthalpies by 0.08 eV per atom and volumes by 2% on average. Its competing phases and elements may have used any of our builds. Put on one zero, their energies agreed within 0.13 meV per atom in nine of ten, but about one magnetic run in fifty ended in another state."}, "notes": ["A learned potential took the relaxation's first steps, and DFT finished it. No distortion of lower symmetry was looked for, except any that an order of spins or orbitals brings, so the crystal may be unstable against one.", "The values with spin–orbit coupling rest on a further run, with no atom moved and the spins started along c. All the others leave it out.", "The hull is built from a list of measured and predicted phases of these elements, in the same method. Most of those were relaxed by a learned potential and then loosely by DFT, which in a few left the potential's cell as it was.", "In our tests the cohesive energies of 22 transition metals missed by 0.4 eV per atom on average, and a compound carries its elements' errors in proportion.", "The states at the Fermi level are averaged over about 0.1 eV.", "A label such as Ni1 counts that element's sites, in the structure's order.", "The formation energy is relative to hcp Hf, ferromagnetic fcc Ni and α-Ga.", "Our list of phases has no other structure of this formula, so none was compared.", "The relaxed crystal is itself among the listed phases, one from the Materials Project.", "r²SCAN can give a metal moments that are too large, or that the real one lacks, and can choose the wrong order."], "caution": "Some of these results are doubtful; see the notes after them.", "values": {"formation_energy_eV_per_atom": -0.329, "energy_above_hull_meV_per_atom": 4, "cohesive_energy_eV_per_atom": 4.75, "band_gap_eV": 0.0, "states_at_fermi_level_per_eV_per_atom": 0.56, "unenhanced_sommerfeld_coefficient_mJ_per_K2_per_mol_of_atoms": 1.31, "density_g_per_cm3": 9.89, "volume_Å3_per_atom": 11.45, "magnetic_order": "ferromagnetic", "kind_of_order_is_decided_in_this_method": false, "net_moment_μB_per_formula_unit": 2.6, "formation_energy_with_spin_orbit_eV_per_atom": -0.331, "band_gap_with_spin_orbit_eV": 0.0, "states_at_fermi_level_with_spin_orbit_per_eV_per_atom": 0.55, "dimensions_of_bonding": 3, "is_polar": false, "nearest_neighbours_Å": {"Ni–Ga": 2.49, "Ni–Ni": 2.49, "Hf–Ni": 2.54}, "neighbours": {"Hf": "12 Ni (4 at 2.54 and 8 at 2.61 Å) [cuboctahedron]", "Ni1": "4 Hf at 2.54 Å and 8 Ni at 2.61 Å [cuboctahedron]", "Ni2 and Ni3": "8 Ni at 2.49 to 2.50 Å and 4 Ga at 2.54 Å [cuboctahedron]", "Ni4": "8 Ni (2 at 2.49, 4 at 2.54 and 2 at 2.61 Å), 2 Ga at 2.50 Å and 2 Hf at 2.61 Å [cuboctahedron]", "Ni5": "4 Ga (2 at 2.49 and 2 at 2.50 Å) and 8 Ni (2 at 2.49, 2 at 2.50 and 4 at 2.54 Å) [cuboctahedron]", "Ga1 and Ga2": "12 Ni at 2.49 to 2.54 Å [cuboctahedron]"}, "shortest_distances_of_other_pairs_Å": {"Ga–Ga": 3.45, "Hf–Hf": 3.6, "Hf–Ga": 3.63}, "lowest_mixture_of_other_formulas": [{"formula": "Ni3Ga", "space_group": "Pm-3m", "share_of_atoms": 0.75, "formation_energy_eV_per_atom": -0.278, "structure_is_from": "the Materials Project"}, {"formula": "HfNi3", "space_group": "R-3m", "share_of_atoms": 0.25, "formation_energy_eV_per_atom": -0.498, "structure_is_from": "the Materials Project"}], "energy_above_that_mixture_meV_per_atom": 4}, "structure": {"cell": {"a": 3.598, "c": 14.157}, "sites": [["Hf", "1a", 0, 0, 0], ["Ni", "1c", 0.5, 0.5, 0], ["Ni", "1d", 0.5, 0.5, 0.5], ["Ni", "2h", 0.5, 0.5, 0.2554], ["Ni", "4i", 0, 0.5, 0.1339], ["Ni", "4i", 0, 0.5, 0.3774], ["Ga", "1b", 0, 0, 0.5], ["Ga", "2g", 0, 0, 0.2562]], "relaxed_in": "r²SCAN", "before_relaxation": {"source": "a calculated one from the Materials Project", "space_group": "P4/mmm", "cell": {"a": 3.594, "c": 14.161}, "sites": [["Hf", "1a", 0, 0, 0], ["Ni", "1c", 0.5, 0.5, 0], ["Ni", "1d", 0.5, 0.5, 0.5], ["Ni", "2h", 0.5, 0.5, 0.2552], ["Ni", "4i", 0, 0.5, 0.1334], ["Ni", "4i", 0, 0.5, 0.3772], ["Ga", "1b", 0, 0, 0.5], ["Ga", "2g", 0, 0, 0.2558]]}}, "notes_on_the_results": {"notes": ["The magnetic order is undecided, since the lowest states are too close to rank with confidence."]}, "run_times": {"relaxation_and_ground_state": ["The learned potential PET-OMat, first guess at the structure, which DFT may not use (16 atoms): 11 s on 4 vCPUs (AMD EPYC).", "r²SCAN single point, 10 runs (16 atoms): from 11 s (50 k-points, spin-polarised) to 68 s (256 k-points, spin-polarised, light settings) on 4 vCPUs, summing to 7.1 min.", "r²SCAN single point, 3 runs (spin-polarised): from 15 s (16 atoms, 256 k-points, light settings) to 4.6 min (32 atoms, 676 k-points) on 16 vCPUs, summing to 5.8 min.", "r²SCAN single point, 2 runs (spin-polarised): 4 s (32 atoms, 128 k-points, light settings) and 4 s (16 atoms, 1,176 k-points) on one H100 GPU.", "r²SCAN relaxation (16 atoms, 200 k-points, spin-polarised, 5 steps): 45 s on 4 vCPUs (AMD EPYC 9R45).", "r²SCAN relaxation (16 atoms, 1,352 k-points, 5 steps): 43 s on 16 vCPUs (AMD EPYC).", "r²SCAN single point with band energies (16 atoms, 1,352 k-points, bands at 141 k-points, spin-polarised): 46 s on 16 vCPUs (AMD EPYC).", "r²SCAN single point with density of states (16 atoms, 98 k-points, 784-point k-mesh for the density of states, spin-polarised): 37 s on 4 vCPUs (AMD EPYC 9R45).", "r²SCAN+SOC single point with density of states (16 atoms, 98 k-points, 784-point k-mesh for the density of states): 2.2 min on 4 vCPUs (AMD EPYC 9R45).", "Together these used 2.7 vCPU-hours and 8 s of an H100."]}}